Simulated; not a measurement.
{"step": "Ru(dmbd)(CO)3* + O* → Ru(dmbd)(CO)2* + CO2*", "abbreviations": {"dmbd": "2,3-dimethylbutadiene, C6H10"}, "face": "Ru(0001)", "about": "Part of a network of reactions for the thermal atomic layer deposition of Ru on itself. The slab was cut from the crystal at rev-vdW-DF2's lattice (a = 2.711, c = 4.276 Å), and is 6.4 Å thick, with its lowest 50% of atoms held. In rev-vdW-DF2's tests of this slab with Cl, CO and an adatom, a finer k-mesh than the energies' moved an energy of adsorption by up to 0.01 eV (0.5%), a wider cell (where the site was the same) by 0.01 eV (0.6%), and more held layers by 0.07 eV (3.3%), where the percentages are of those energies' mean size.", "method": "Plane-wave PAW DFT in our DFT code. rev-vdW-DF2 made the structures and vibrations, from starts that learned potentials proposed, and r²SCAN+rVV10, optB88-vdW and RPBE are single points on those structures. optB88-vdW is close kin to rev-vdW-DF2, so their agreement shows little, and RPBE has no dispersion, so it binds large fragments too weakly. A star marks what is adsorbed. Each fragment is alone in its cell on a clean face, where a film that grows is crowded and rough. Energies are electronic, with no zero-point energy unless they say so. The slab is Ru100, with its lowest 50 atoms held, in a cell of 1.59 nm² by 25 Å, with a dipole correction. Its k-mesh is 2×2 shifted for structures and 3×3 shifted for energies, which are extrapolated from a Gaussian smearing of 0.2 eV. Each energy had a search for lower electronic states. rev-vdW-DF2's also tested for a magnet, and the other methods have spin only where it found one. Wavenumbers are with the slab held still, so by the reduced mass the stretch of a bond to one of its atoms is too low, by up to about half where that atom is much the lighter. Reactants and products are each at their lowest found, and apart, from runs that aren't among those timed here. For a metal complex that any cycle doses, a whole silane, H2, O2, O3 and N2O, that is only among the forms in which it lands from the gas. Atoms count as bonded within 1.22 times the sum of their covalent radii plus 0.1 Å, and hollows of different stacking aren't told apart.", "search": "The learned potential PET-MAD began 36 scans and 80 guesses with the bonds half made, and refined the lowest, which it also tried at 24 other places. Another learned potential climbed from 32 copies of the lowest tops. DFT tried 3 of the lowest paths, and a lower one may exist. Moves between sites and conformers are taken to be faster than the step. One calculator jumped between all these structures, which is the likely cause of any warning on its trajectory's energy.", "known_errors": ["Against 15 barriers of small molecules on Ru, Rh, Ir and NiAl, derived from measurements (three are those of functionals that match molecular beams, one of them RPBE), the mean absolute error was 0.41 eV (46% of the mean size) in rev-vdW-DF2, 0.50 (55%) in r²SCAN+rVV10, 0.35 (39%) in optB88-vdW and 0.16 (18%) in RPBE. On average rev-vdW-DF2 put the 7 from the gas 0.56 eV (77%) too low, the 5 splittings on the surface 0.29 eV (31%) too low and the 3 recombinations 0.28 eV (22%) too high. In rev-vdW-DF2, 29 differences between them of over 0.2 eV (0.87 on average) were 58% off, and 86% had the right sign. So rev-vdW-DF2 missed our pass mark (0.2 eV and 25%, with differences under 50% off and 85% right in sign). RPBE met it. Trends between faces are barely tested. No measured case had a halogen, a precursor or a large ligand, or was on Mo or a silicide.", "In all 26 whole reactions that were checked against tabulated enthalpies (of metal halides, carbonyls and RuO₄), all four methods put the way from the gaseous precursor to the film too far uphill, by a mean 1.6 to 1.9 eV a molecule (47% to 57% of the mean size). Their spread doesn't show this error, and how it's shared among the steps is unknown.", "A random 162 steps were searched again on PET-MAD alone, about three times as hard and from another seed. In rev-vdW-DF2 its top was over 0.1 eV lower (about 14% of a typical barrier) in 24, and that much higher in 11. Only 10 of the lower ones were converged saddles that lead to the products, and those were at most 0.5 eV lower.", "As a test of the program alone, VASP made r²SCAN+rVV10 single points on the same structures for 1099 steps of smaller fragments without spin. Its barriers differed from our DFT code's by a mean 0.004 eV (0.6% of their mean size), and by at most 0.03."], "outcome": "On the lowest proposed path DFT couldn't converge this step's saddle, so the barrier is only an estimate, which may be too high or too low. The top is no stationary point: DFT relaxed it with its reacting coordinates held where PET-MAD's path was highest, and with springs on any other bond within the adsorbate that was about to part. ", "reaction_energy_eV": {"rev-vdW-DF2": 0.96, "r²SCAN+rVV10": 1.01, "optB88-vdW": 1.05, "RPBE": 0.54, "range": "0.51 eV, 57% of their mean size (0.09 eV without RPBE)", "signs": "agree"}, "in_rev-vdW-DF2": {"apart": {"Ru(dmbd)(CO)3*": "Ru to 3 Ru; C to 1 Ru (×2); C to 3 Ru; C to 2 Ru; O to 1 Ru", "O*": "O to 3 Ru", "Ru(dmbd)(CO)2*": "Ru to 3 Ru; C to 3 Ru (×2); O to 1 Ru (×2)", "CO2*": "O to 1 Ru (×2); C to 3 Ru"}, "at_the_top": {"bonds_to_the_slab_Å": {"Ru1–Ru(s)": [2.66, 2.71, 2.84], "C18–Ru(s)": [2.04, 2.12, 2.24], "O19–Ru(s)": [2.25], "C20–Ru(s)": [2.2], "C22–Ru(s)": [2.05, 2.39], "O23–Ru(s)": [2.25], "O24–Ru(s)": [2.03, 2.05]}, "own_bonds_Å": {"Ru1–C2": 2.21, "Ru1–C5": 2.22, "C2–C5": 1.42, "C5–C6": 1.5, "Ru1–C10": 2.21, "C5–C10": 1.45, "Ru1–C11": 2.21, "C10–C11": 1.42, "C10–C14": 1.5, "Ru1–C18": 2.4, "C18–O19": 1.25, "Ru1–C20": 2.2, "C20–O21": 1.2, "Ru1–C22": 1.99, "C22–O23": 1.24, "C20–O24": 1.76}, "bader_charge_e": -1.62, "bader_charges_e": {"Ru1": 0.62, "C2": -0.12, "C5": -0.06, "C6": 0.04, "C10": -0.06, "C11": -0.15, "C14": 0.03, "C18": 0.4, "O19": -1.06, "C20": 0.91, "O21": -1.12, "C22": 0.52, "O23": -1.09, "O24": -0.8}, "work_function_eV": {"clean": 5.29, "with_it": 4.77}, "d_band_centre_of_the_bonded_atoms_when_clean_eV": -1.46, "largest_move_of_a_slab_atom_Å": 0.16, "wavenumbers_cm-1": "381i 46 57 67 79 100 121 138 141 153 166 171 174 179 197 232 244 258 279 294 316 330 341 359 386 393 406 427 429 438 443 468 487 495 577 586 712 748 795 887 903 945 970 982 987 1011 1017 1174 1274 1331 1365 1367 1380 1390 1417 1429 1446 1449 1461 1476 1486 1668 2938 2939 2992 2998 3015 3039 3042 3054 3094 3125"}}, "notes": ["Whatever has over nine atoms other than H is in a wider cell than the rest. Each energy is taken against its own cell's clean slab."], "notes_on_the_results": {"doubts": ["Ru(dmbd)(CO)3* has a ligand that touches its Ru only by another atom than the usual C, which is 2.70 Å away."]}, "run_times": ["a search for a fragment's poses with the learned potential PET-MAD (123 atoms): 978 s on 16 vCPUs (AMD EPYC).", "a search for a step's saddles with the learned potential PET-MAD (124 atoms): 4,287 s on 16 vCPUs (AMD EPYC).", "rev-vdW-DF2 search for a saddle and its ends in our DFT code, with the learned potential PET-MAD choosing the steps (124 atoms): 9,204 s on 16 vCPUs (AMD EPYC).", "rev-vdW-DF2 relaxation of a slab in our DFT code (100 atoms): 82 s on 16 vCPUs (AMD EPYC).", "rev-vdW-DF2 single point on a slab in our DFT code, with a search for lower electronic states, 3 runs (100 to 124 atoms): 47 to 966 s each on 16 vCPUs (AMD EPYC).", "r²SCAN+rVV10 single point on a slab in our DFT code, with a search for lower electronic states, 2 runs (100 to 124 atoms): 266 to 533 s each on 16 vCPUs (AMD EPYC).", "optB88-vdW single point on a slab in our DFT code, with a search for lower electronic states, 2 runs (100 to 124 atoms): 78 to 148 s each on 16 vCPUs (AMD EPYC).", "RPBE single point on a slab in our DFT code, with a search for lower electronic states, 2 runs (100 to 124 atoms): 54 to 105 s each on 16 vCPUs (AMD EPYC).", "searches for saddles and their ends with a learned potential, and not DFT (124 atoms): 27 s on one shared H100.", "rev-vdW-DF2 force constants of an adsorbate by finite differences in our DFT code, 4 runs (124 atoms): 1,187 to 1,712 s each on 16 vCPUs (AMD EPYC)."]}